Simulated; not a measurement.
{"formula": "BaMg2Ag4Al", "space_group": "R-3m", "property": "Bader charges", "method": {"name": "r²SCAN, with Bader's analysis of the density", "program": "our DFT code", "known_error": "In our tests on over 100 crystals, our DFT code's and VASP's mean charges of an element differed by 0.01 e in the median, and by about 0.3 e at most, in perchlorates, where our DFT code's match a calculation with all the electrons."}, "notes": ["Sites are numbered by element in the order of the structure's list, and are given only where an element's atoms differ by 0.05 e or more.", "A Bader charge is not an oxidation state: in a salt it's usually smaller, and in an alloy it also counts how the atoms share the space.", "Our own script averages the atoms' charges, and gives any maximum of the density on a bond between two like atoms of a non-metal or metalloid to those atoms.", "Electrons between the atoms, as in an electride, count as an atom's unless the density has a maximum there."], "values": {"mean_charges_e": {"Ba": 1.22, "Mg": 1.45, "Ag": -1.26, "Al": 0.94}, "charges_of_unlike_sites_e": {"Ag1": -1.01, "Ag2": -1.51}, "mean_basin_volumes_Å3": {"Ba": 31.6, "Mg": 8.2, "Ag": 30.6, "Al": 12.5}}, "structure": {"cell": {"a": 4.601, "c": 29.902}, "sites": [["Ba", "3a", 0, 0, 0], ["Mg", "6c", 0, 0, 0.2318], ["Ag", "6c", 0, 0, 0.1366], ["Ag", "6c", 0, 0, 0.4117], ["Al", "3b", 0, 0, 0.5]], "relaxed_in": "r²SCAN", "starting_structure": "a calculated one from the Alexandria database"}, "ground_state": {"method": "r²SCAN", "program": "our DFT code", "energy_above_hull_meV_per_atom": 111, "magnetic_order": "none"}, "run_times": {"this_property": ["Our DFT code, r²SCAN single point with Bader charges (8 atoms, 578 k-points): 36 s on 4 vCPUs (Intel Xeon)."]}}